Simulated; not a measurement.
{"property": "how strain changes a hop's barrier", "host": "orthorhombic NiSi", "formula": "NiSi", "defect": "an interstitial F", "symbol": "F_i", "method": "Plane-wave PAW DFT, in a supercell of 96 sites with 4×4×4 k-points, Methfessel–Paxton smearing of 0.2 eV and the defect's own symmetry, at 0 K and without vibrations, dispersion or spin–orbit coupling. The starts are the lowest form and the highest saddle of the lowest path for long-range travel that a search with elastic bands had found in r²SCAN, without strain and with an older build. PBEsol relaxed the atoms to 0.005 eV/Å without strain, and to 0.01 at each strain of the series. The saddle, to twice those forces, came from a minimum-mode search on 2×2×2 k-points that tested its curvature and order once but not its ends, and was mostly followed by relaxations across that mode and our own Newton steps along it. r²SCAN and RPBE each moved the atoms again, without strain. Each method has its own lattice and elastic constants, and its cutoff's middle is 510 eV in PBEsol, 570 eV in r²SCAN and 510 eV in RPBE. Each relaxed cell was searched for lower electronic states of that symmetry. A strained one starts from the unstrained structure and magnetic order, so another form may come lower under strain. Dipoles come from the stress less the perfect supercell's, averaged over the defect's own symmetry.", "known_error": "This kind missed its check against measurements. The main methods missed five measured migration volumes, all small and four of them in metals, by 93% of their mean size on average, and one in its sign. PBEsol came within 15% on average of ten activation volumes of diffusion in Cu, Ag, Au and Al, but those are mostly the vacancy's formation. Five interstitials' anisotropies at rest in bcc metals came within 4% on average, though four were measured only as one range. No compound or saddle's anisotropy was checked. The k-mesh suits the barrier and the migration volume, in which its error mostly cancels, but is coarse for each state's own relaxation volume and dipole. ", "definitions": "Strain and stress are positive in tension. The conventional cell's a lies along x and its b in the plane of x and y, and tensors are listed as xx, yy, zz, yz, xz and xy. The elastic dipole is minus the formation energy's slope in the strain, with the atoms' chemical potentials fixed. The relaxation volume is that energy's slope in the pressure, where 1 Å³ is 6.24 meV/GPa. It's the crystal's change of volume at a fixed number of sites. An atom's listed neighbours are only its nearest, and may leave out bonds that are over about a tenth longer. The barrier is the saddle's energy over the lowest form's, which needn't lie beside it, and leaves out the defect's formation. The migration dipole is the saddle's less the mean over the lowest form's orientations, and a positive migration volume means that pressure raises the barrier. Under biaxial strain the crystal is a film on the named plane with a free face, and under uniaxial stress a bar along the named direction with free sides, both by linear elasticity.", "notes": ["In this host the slopes under biaxial strain or uniaxial stress depend on the k-mesh, and are rough. In four repeats on a finer k-mesh in this host, a slope under biaxial strain or uniaxial stress moved by 12 to 43% of its record's largest.", "Another saddle on the path lay within 0.15 eV of this one, and could become the highest under strain.", "Another form lay within 0.15 eV of the lowest, and could fall below it under strain.", "Without strain, one such path runs only along one line, or any equivalent one, and the search found none as low that spreads further."], "host_crystal": {"space_group": "Pnma", "a_b_c_Å": {"PBEsol": [5.099, 3.359, 5.511], "r²SCAN": [5.111, 3.345, 5.568], "RPBE": [5.213, 3.379, 5.667]}, "volume_per_atom_Å3": {"PBEsol": 11.8, "r²SCAN": 11.9, "RPBE": 12.48}, "bulk_modulus_GPa": {"PBEsol": 182, "r²SCAN": 179, "RPBE": 156}, "elastic_constants_in_PBEsol_GPa": {"C11": 294, "C12": 178, "C13": 100, "C22": 244, "C23": 165, "C33": 246, "C44": 119, "C55": 142, "C66": 141}}, "lowest_form": {"structure_in_PBEsol": {"point_group_within_0.04_Å": "1", "in_words": "One F has 1 Si at 1.65 Å and 2 Ni at 1.98 to 2.10 Å, and lies 0.82 Å from a site of Si, which in the perfect crystal has 6 neighbours at a mean 2.33 Å. One Si has 1 F at 1.65 Å and 4 Ni at 2.17 to 2.27 Å, and lies 0.85 Å from a site of Si, which in the perfect crystal has 6 neighbours at a mean 2.33 Å. The host's other largest moves are Ni by 0.34 Å.", "nearest_atoms_Å": ["Si 0.00 -0.68 -0.47", "F 0.00 0.68 0.47", "Ni -1.24 1.97 1.32", "Ni 1.67 1.96 0.53", "Ni 1.65 -1.72 0.49", "Ni 1.71 -0.04 -1.71", "Ni -0.95 0.06 -2.33", "Ni -1.09 -1.77 1.19"]}, "Bader_charges_and_volumes_in_PBEsol": "F -0.91 e and 8.8 Å³; Si +1.08 e and 8.9 Å³; the perfect host's Ni -0.57 e and 12.2 Å³; the perfect host's Si +0.57 e and 11.4 Å³", "elastic_dipole_eV": {"PBEsol": [19.2, 17.8, 16.1, 4.1, -1.6, -1.6], "r²SCAN": [19.1, 17.9, 17.0, 4.6, -1.4, -1.9], "RPBE": [17.9, 16.3, 16.0, 3.8, -1.5, -1.7]}, "relaxation_volume_Å3": {"PBEsol": 15.4, "r²SCAN": 16.0, "RPBE": 17.2}}, "saddle": {"structure_in_PBEsol": {"point_group_within_0.04_Å": "-1", "in_words": "One F lies between the sites, with 2 Si at 1.77 Å and 2 Ni at 2.21 to 2.23 Å. The host's other largest moves are Si by 0.55 Å, Si by 0.54 Å, Ni by 0.31 Å and Ni by 0.30 Å.", "nearest_atoms_Å": ["F 0.00 0.00 0.00", "Si -1.24 0.88 -0.91", "Si 1.25 -0.89 0.89", "Ni 0.01 -0.98 -2.00", "Ni -0.01 0.98 1.99"]}, "Bader_charges_and_volumes_in_PBEsol": "F -1.01 e and 8.7 Å³", "elastic_dipole_eV": {"PBEsol": [16.1, 16.0, 13.1, 3.4, 6.6, -3.4], "r²SCAN": [16.2, 16.0, 13.6, 4.3, 6.7, -3.1], "RPBE": [15.3, 14.9, 13.4, 3.7, 6.3, -2.9]}, "relaxation_volume_Å3": {"PBEsol": 12.9, "r²SCAN": 13.4, "RPBE": 14.8}}, "hop": {"largest_moves_between_its_ends": "F by (-1.9, 0.5, -1.9) Å, Si by (0.0, 0.7, 0.4) Å and Si by (0.0, 0.7, 0.4) Å", "barrier_eV": {"PBEsol": 0.46, "r²SCAN": 0.68, "RPBE": 0.61}, "migration_dipole_eV": {"PBEsol": [-3.2, -1.7, -3.0, 3.4, 6.6, -3.4], "r²SCAN": [-2.9, -1.9, -3.4, 4.3, 6.7, -3.1], "RPBE": [-2.6, -1.4, -2.6, 3.7, 6.3, -2.9]}, "migration_volume_Å3": {"PBEsol": -2.5, "r²SCAN": -2.6, "RPBE": -2.4}, "slopes_of_the_barrier": {"meV_per_%_of_biaxial_strain": {"(0 0 1)": {"PBEsol": 16, "r²SCAN": 14, "RPBE": 14}}, "meV_per_%_of_strain_under_uniaxial_stress": {"[1 0 0]": {"PBEsol": 22, "r²SCAN": 18, "RPBE": 18}}}, "classical_rates_with_an_assumed_prefactor_of_1e13_per_s": {"at_400_°C": {"log10_of_hops_per_s": {"PBEsol": 9.6, "r²SCAN": 7.9, "RPBE": 8.4}, "factor_at_1_GPa_of_pressure": {"PBEsol": 1.3, "r²SCAN": 1.3, "RPBE": 1.3}, "range_of_the_methods_in_decades": 1.7}}}, "agreement_of_the_methods": "Each of the defect's volumes and slopes has 3 methods. Of the 5 that aren't close to zero, they agree on every sign, and their range is a median 13% of the largest size.", "series_in_PBEsol": {"hydrostatic_pressure": {"volume_change_%": [-1.5, 0.0, 1.5], "pressure_GPa": [2.82, 0.0, -2.63], "lowest_form": {"mean_distance_from_F_to_its_1_nearest_Si_Å": [1.644, 1.647, 1.65]}, "saddle": {"mean_distance_from_F_to_its_2_nearest_Si_Å": [1.766, 1.773, 1.779]}, "barrier_eV": [0.415, 0.459, 0.501]}, "biaxial_strain_on_(0 0 1)": {"strain_%": [-2.0, -1.0, 0.0, 1.0, 2.0], "stress_GPa": [-6.68, -3.2, 0.0, 2.91, 5.59], "volume_change_per_unit_strain": 0.92, "lowest_form": {"mean_distance_from_F_to_its_1_nearest_Si_Å": [1.643, 1.645, 1.647, 1.65, 1.654]}, "saddle": {"mean_distance_from_F_to_its_2_nearest_Si_Å": [1.75, 1.761, 1.773, 1.786, 1.798]}, "barrier_eV": [0.422, 0.442, 0.459, 0.476, 0.504]}, "uniaxial_stress_along_[1 0 0]": {"strain_%": [-1.0, 0.0, 1.0], "stress_GPa": [-1.74, 0.0, 1.46], "volume_change_per_unit_strain": 0.32, "lowest_form": {"mean_distance_from_F_to_its_1_nearest_Si_Å": [1.646, 1.647, 1.648]}, "saddle": {"mean_distance_from_F_to_its_2_nearest_Si_Å": [1.768, 1.773, 1.779]}, "barrier_eV": [0.437, 0.459, 0.482]}}, "run_times": ["PBEsol relaxation and search for lower states of the perfect supercell, in the DFT code (96 atoms): 50 s on 32 vCPUs (AMD EPYC).", "PBEsol relaxation and search for lower states, in the DFT code (97 atoms): 255 s on 32 vCPUs (AMD EPYC).", "PBEsol relaxations and searches for lower states under strain of the perfect supercell, in the DFT code, 3 runs (96 atoms): 115 to 223 s each on 32 vCPUs (AMD EPYC).", "PBEsol relaxations and searches for lower states under strain, in the DFT code, 3 runs (97 atoms): 437 to 1,065 s each on 32 vCPUs (AMD EPYC).", "PBEsol saddle search, in the DFT code (97 atoms): 162 s on 32 vCPUs (AMD EPYC).", "PBEsol saddle search and search for lower states, in the DFT code (97 atoms): 309 s on 32 vCPUs (AMD EPYC).", "PBEsol saddle searches and searches for lower states under strain, in the DFT code, 3 runs (97 atoms): 464 to 911 s each on 32 vCPUs (AMD EPYC).", "r²SCAN relaxation and search for lower states of the perfect supercell, in the DFT code (96 atoms): 93 s on 32 vCPUs (AMD EPYC).", "r²SCAN relaxation and search for lower states, in the DFT code (97 atoms): 420 s on 32 vCPUs (AMD EPYC).", "r²SCAN saddle search and search for lower states, in the DFT code (97 atoms): 393 s on 32 vCPUs (AMD EPYC).", "RPBE relaxation and search for lower states of the perfect supercell, in the DFT code (96 atoms): 75 s on 32 vCPUs (AMD EPYC).", "RPBE relaxation and search for lower states, in the DFT code (97 atoms): 300 s on 32 vCPUs (AMD EPYC).", "RPBE saddle search and search for lower states, in the DFT code (97 atoms): 307 s on 32 vCPUs (AMD EPYC)."]}